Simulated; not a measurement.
{"formula": "TaVSi", "space_group": "P-62m", "property": "optical response and colour of a metal", "method": {"name": "r²SCAN", "program": "dft", "known_error": "In our tests on 21 metals, its reflectance near 633 nm missed the measured one by 4 percentage points in the median, but by 19 to 28 in copper, TiN and AuAl₂, and in an earlier test by 38 in VN."}, "notes": ["The spectrum is that of independent particles, without local fields or spin–orbit coupling. The free electrons' damping isn't calculated, but taken as 0.1 eV. The transitions between bands are smeared by 0.1 eV, and their lifetimes, which would smooth peaks and dips, are left out.", "A reflectance is a flat surface's at normal incidence, and the colour is that of its mirror reflection in daylight. They and ε are means over polarisations. The film is free-standing and has that mean ε, and the sunlight is AM1.5G. The sphere is far smaller than the wavelength, and a value for a range is a mean over photon energy. The dip is the lowest clear local minimum from 390 to 750 nm, and its place is only rough.", "These are the figures of the magnetic order that is given, and can change much with that order. The plasma energy and colour can be far off if the moments are false.", "The lowest plasmon is taken as the first energy at which ε₁ rises through zero with an ε₂ under 2, or under 5 if that zero is sharp. The strongest peak of energy loss can lie far higher. Over 8 eV ε₁ often grazes zero, so the plasmon can be many eV wide, and another zero could have counted. Its energy hasn't been tested against measurement.", "The remaining notes are on the crystal's structure and ground state.", "r²SCAN can give a metal moments that are too large, or that the real one lacks, and can choose the wrong order."], "caution": "The crystal's structure or ground state is in some doubt; see the notes after the results.", "values": {"unscreened_plasma_energy_of_free_electrons_eV": 1.77, "least_unscreened_plasma_energy_over_polarisations_eV": 1.65, "polarisation_of_plasmon_and_onset": "along c", "lowest_plasmon_eV": 20.72, "interband_onset_eV": null, "reflectance_percent": {"450 nm": 54, "550 nm": 58, "633 nm": 60, "650 nm": 60}, "permittivity_at_633_nm": {"ε1": 5.6, "ε2": 34}, "dip_in_reflectance": {"wavelength_nm": 390, "reflectance_percent": 47}, "interband_ε2": {"0.5 eV": 51, "0.75 eV": 34, "1 eV": 31, "1.25 eV": 28, "1.5 eV": 29, "2 eV": 33, "3 eV": 16, "5 eV": 9.3}, "colour_CIELAB": {"L*": 81, "a*": 0, "b*": 4, "C*": 4}, "sunlight_absorbed_by_an_opaque_piece_percent": 43, "daylight_through_a_10_nm_film_percent": 15, "width_of_hyperbolic_range_eV": 0.0, "absorption_of_a_small_sphere_in_water_um2_per_um3": {"400 to 700 nm": 11, "700 to 1350 nm": 2.9}, "mean_interband_ε2_from_800_to_2500_nm": 32}, "structure": {"cell": {"a": 6.69, "c": 3.406}, "sites": [["Ta", "3f", 0.4074, 0, 0], ["V", "3g", 0.7456, 0, 0.5], ["Si", "1a", 0, 0, 0], ["Si", "2d", "1/3", "2/3", 0.5]], "relaxed_in": "r²SCAN", "starting_structure": "a calculated one from the Alexandria database"}, "ground_state": {"method": "r²SCAN", "program": "dft", "energy_above_hull_meV_per_atom": 58, "magnetic_order": "ferromagnetic"}, "notes_on_the_results": {"notes": ["The free electrons' plasma energy is 1.77 eV (1.6 across c and 2.0 along c). The plasmon is given for light polarised along c, where the crystal conducts best. That polarisation's ε₁ first rises through zero at 0.19 eV, but with an ε₂ of 91 that is too damped to count as a plasmon. The lowest zero that is sharp, or has little loss, is the plasmon at 20.72 eV.", "Up to 8 eV, the mean ε₂ of the transitions between bands has local peaks of 38 at 1.8 eV and 9.4 at 7.1 eV. For light polarised along c, the ε₂ of the transitions between bands is already over 1 at 0.3 eV, the lowest energy that is looked at, so no onset is given. A clear window, in which it stays under 1 just above the plasmon, is looked for only where the plasmon lies under 5 eV.", "At 633 nm, depending on the polarisation, it reflects 62% across c and 55% along c, a contrast of 8 points by the unrounded values.", "The absorption of a small sphere of it in water has no strong, clear peak between 0.5 and 5 eV, but rises to 49 μm² per μm³ by 5 eV. The sphere's plasmon needs ε₁ near −3.5 and a small ε₂.", "From 2.07 eV to 3.07 eV, ε₁ is negative for one polarisation and positive for another, and that is the widest of several such stretches. But to count as hyperbolic it has to be larger in size than ε₂ in both, and no such range is 0.05 eV wide. Within that stretch it comes nearest at 2.84 eV, where ε is −3.5 + 18i across c and 4.3 + 18i along c.", "The remaining notes are on the crystal's structure and ground state.", "The crystal lies 58 meV per atom above another structure of this formula, one from Alexandria in space group Pnma."]}, "run_times": {"this_property": ["r²SCAN single point with independent-particle optics (9 atoms, 960 k-points, 118 bands, k·p interpolation between the k-points, spin-polarised): 2.4 min on 4 vCPUs (AMD EPYC)."]}}